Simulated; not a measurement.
{"formula": "CoNiAs4", "space_group": "P2/m", "property": "Bader charges", "method": {"name": "r²SCAN, with Bader's analysis of the density", "program": "our DFT code", "known_error": "In our tests on over 100 crystals, our DFT code's and VASP's mean charges of an element differed by 0.01 e in the median, and by about 0.3 e at most, in perchlorates, where our DFT code's match a calculation with all the electrons."}, "notes": ["A Bader charge is not an oxidation state: in a salt it's usually smaller, and in an alloy it also counts how the atoms share the space.", "Our own script averages the atoms' charges, and gives any maximum of the density on a bond between two like atoms of a non-metal or metalloid to those atoms.", "Electrons between the atoms, as in an electride, count as an atom's unless the density has a maximum there.", "The remaining notes are on the crystal's structure and ground state.", "r²SCAN puts the magnetic metals Cr, Fe and Co too low in energy beside many of their compounds, so one that has been made can seem unstable, most of all where that element is among its competing phases."], "values": {"mean_charges_e": {"Co": 0.13, "Ni": 0.09, "As": -0.06}, "mean_basin_volumes_Å3": {"Co": 11.1, "Ni": 11.5, "As": 18.1}}, "structure": {"cell": {"a": 4.881, "b": 3.36, "c": 5.794, "beta": 90.1}, "sites": [["Co", "1a", 0, 0, 0], ["Ni", "1h", 0.5, 0.5, 0.5], ["As", "2m", 0.1927, 0, 0.3645], ["As", "2n", 0.3006, 0.5, 0.8715]], "relaxed_in": "r²SCAN", "starting_structure": "a calculated one from the Materials Project"}, "ground_state": {"method": "r²SCAN", "program": "our DFT code", "energy_above_hull_meV_per_atom": 14, "magnetic_order": "none"}, "run_times": {"this_property": ["Our DFT code, r²SCAN single point with Bader charges (6 atoms, 924 k-points): 53 s on 4 vCPUs (AMD EPYC)."]}}